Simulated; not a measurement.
{"material": "amorphous SiO₂/largely crystalline HfO₂ with an oxide layer of 50% Ce and 50% Sr", "family": "dipole layers between amorphous silica and largely crystalline hafnia", "design": {"dopant": "Sr", "codopant": "Ce", "share": 50}, "added_cations_1e14_per_cm2": {"Ce": 3.63, "Sr": 3.63}, "method": "Learned potentials made this structure. NEP89 quenched the two films, and PET-MAD relaxed them, and then, with every mass set to 25 u, melted the middle of the stack at 5000 K, held it at 3200 K for 4.5 ps, cooled it to 1400 K in 9 ps and then to 100 K, and relaxed it. r²SCAN at 500 eV (PAW, Γ point, dipole correction) then relaxed it for up to 12 steps, towards 0.12 eV/Å. Atoms tagged 0 stayed where the potentials put them, and those tagged 2 moved as one body. The undoped stacks' and crystalline oxides' values were calculated beforehand in the DFT code, with the same PAW files. A threshold shift is the vacuum step of a blank, which is the same stack with a layer of HfO₂, less this stack's.", "check_against_measurements": "This method missed its check: for six elements, differences between mean shifts were 0.32 V off, where 0.25 was allowed and predicting no change gives 0.44. That supports a large change's direction, and not its size. The other quantities are unchecked. No measured shift was compared for Ce. Measured with Sr alone, in other stacks: the most negative of five caps of unknown dose (Kirsch et al., Applied Physics Letters, 2008), whose shifts were 0.25 to 0.6 V in size (Sivasubramani et al., VLSI Symposium 2007).", "limits": "There is no silicon channel, gate metal or fixed charge, and the layer was put at the interface by hand. The potentials have no explicit long-range electrostatics. PET-MAD's energies favour large dipoles more than r²SCAN's do, so it probably exaggerates differences between layers. The slab's free faces can set its gap. The melt's height is fixed by an assumed volume for each oxide, which the added thickness mostly repeats.", "note": "This is one small glass. Its step scatters from glass to glass by 0.6 to 1.2 V, depending on the layer, so only the mean of many is a prediction. A state's shares are as the DFT code divides it among the atoms, and another division would give other shares.", "zero_of_the_shifts": "The blank only adds HfO₂ to HfO₂, which should shift nothing, yet its vacuum step lies 0.26 ± 0.05 V from that of the stack with no layer, for an unknown cause. So the zero of these shifts is unsure by about that much, and those from the blank were mostly more negative than the measured ones.", "threshold_shift_of_all_cells_V": {"mean": -0.709, "standard_error": 0.071, "cells": 123, "mean_from_the_stack_with_no_layer": -0.44}, "r2SCAN": {"vacuum_step_hafnia_less_silica_eV": -0.562, "slab_gap_eV": 1.119, "highest_filled_state_shares": {"Si": 0.05, "O": 0.9, "Hf": 0.01, "Ce": 0.05, "Sr": 0.0}, "lowest_empty_state_shares": {"Si": 0.0, "O": 0.03, "Hf": 0.0, "Ce": 0.96, "Sr": 0.0}, "threshold_shift_V": -1.459, "largest_force_left_eV_per_angstrom": 0.089, "dopants": {"Ce": {"effective_coordination_number": 4.19, "oxygen_bond_angstrom": 2.128, "share_of_its_oxygens_on_Si": 0.22, "share_of_its_oxygens_on_Hf": 0.72}, "Sr": {"effective_coordination_number": 5.01, "oxygen_bond_angstrom": 2.49, "share_of_its_oxygens_on_Si": 0.5, "share_of_its_oxygens_on_Hf": 0.5}}, "Si_O_Si_bridges": 43, "oxygens_on_one_Si": 10, "O_O_bonds": 0}, "structure_from_the_learned_potentials": {"cell_angstrom": [10.5, 10.5, 29.0], "elements": "Si O O Si O O Si O O O O O O O O O O O Si Si O Si O O O O Si Si O O Si O O Si Si O Si O Si Si O O O O Si Si O O O O O O O Si Si O O O Si Si Si O O Si O O O Si O O O Si O Hf Hf O Hf O O O Hf O O Hf O O O O O O Hf Hf Hf O O O O Hf O Hf Hf O O Hf Hf O O Hf O Hf Hf O Hf O Hf O Hf O O O O O Hf O O Hf O O O Hf O O O O O O O O O O O Hf O Hf O O O O Ce O O Sr Ce O O Sr Ce O O Sr O Ce O Sr", "tags": "11011001011100100110111101100100010001010000011110010010001101101000101011122212211221222112121122221112122112222112111122112212112121122122111211111111111111111111", "positions_angstrom": [[4.383, 9.836, 11.349], [3.654, 6.7, 9.637], [6.627, 9.704, 5.276], [10.193, 9.86, 12.068], [9.888, 5.572, 11.382], [6.718, 4.893, 7.47], [4.509, 2.993, 8.183], [5.866, 2.983, 9.095], [7.6, 8.615, 7.568], [3.228, 0.522, 16.24], [5.379, 5.902, 11.558], [7.395, 9.624, 10.053], [5.556, 5.339, 5.133], [1.045, 4.351, 5.794], [4.331, 9.888, 9.738], [8.348, 3.036, 8.133], [1.243, 9.675, 5.407], [7.825, 4.698, 9.951], [0.966, 6.003, 10.957], [0.204, 8.68, 6.184], [4.412, 8.212, 11.588], [7.272, 9.603, 11.679], [3.091, 0.067, 11.917], [0.921, 7.221, 9.882], [4.457, 6.346, 7.252], [8.57, 10.412, 12.278], [4.962, 7.06, 10.514], [7.862, 9.688, 6.353], [9.864, 2.401, 6.096], [1.929, 2.081, 10.543], [4.021, 10.445, 8.293], [7.293, 3.114, 5.685], [2.915, 6.08, 5.16], [1.044, 3.198, 9.771], [3.371, 5.82, 8.315], [4.822, 3.277, 6.604], [7.117, 3.914, 8.714], [10.372, 9.512, 10.461], [1.555, 5.878, 6.049], [9.038, 4.196, 10.956], [3.652, 4.265, 8.733], [3.831, 10.454, 5.172], [1.917, 5.953, 7.63], [3.85, 1.557, 8.382], [6.113, 4.17, 6.131], [2.013, 1.351, 12.049], [6.214, 7.398, 9.539], [1.795, 6.329, 12.284], [5.819, 10.356, 11.979], [1.891, 1.73, 6.025], [5.171, 9.845, 7.311], [0.494, 0.755, 12.284], [8.015, 0.734, 6.842], [0.844, 2.901, 6.53], [2.468, 5.216, 16.244], [9.223, 9.119, 5.675], [2.683, 10.059, 7.457], [0.941, 3.118, 8.143], [10.41, 8.348, 9.32], [7.501, 8.298, 9.126], [2.395, 0.167, 5.97], [6.718, 3.014, 14.982], [9.998, 7.695, 16.228], [8.362, 2.306, 6.662], [0.06, 8.786, 13.173], [4.749, 7.971, 5.254], [0.517, 7.113, 5.792], [4.431, 6.442, 5.638], [8.948, 7.607, 9.379], [0.293, 8.938, 7.791], [10.018, 3.082, 10.352], [5.069, 9.499, 5.712], [2.449, 2.172, 13.293], [8.81, 3.884, 18.536], [8.834, 0.473, 18.712], [3.606, 9.181, 22.048], [4.724, 7.433, 22.336], [6.089, 0.43, 23.809], [5.0, 7.477, 20.186], [3.605, 5.686, 22.048], [4.722, 0.432, 22.334], [10.242, 0.466, 20.251], [8.583, 5.508, 14.401], [7.387, 9.175, 23.437], [3.606, 2.184, 22.046], [2.236, 0.524, 19.656], [8.857, 5.679, 22.048], [6.133, 2.176, 21.85], [8.531, 0.426, 23.859], [10.189, 3.878, 20.209], [1.082, 9.216, 19.688], [2.139, 9.18, 23.441], [3.68, 3.872, 18.481], [3.282, 3.933, 23.86], [2.342, 9.127, 17.981], [7.441, 7.358, 19.622], [8.531, 3.924, 23.858], [4.721, 3.934, 22.334], [8.536, 7.427, 23.865], [7.384, 2.175, 23.435], [6.22, 2.121, 19.755], [7.682, 9.433, 18.082], [4.785, 2.164, 18.212], [2.136, 2.182, 23.436], [6.319, 5.678, 19.711], [0.84, 3.932, 23.81], [8.858, 9.175, 22.048], [3.648, 0.391, 18.105], [7.447, 5.316, 17.712], [9.975, 7.427, 22.34], [9.971, 3.927, 22.335], [0.887, 9.17, 21.857], [7.386, 5.676, 23.437], [2.219, 7.368, 19.844], [6.334, 9.202, 19.702], [3.288, 7.434, 23.867], [1.108, 2.232, 19.748], [10.262, 7.501, 20.105], [7.498, 0.398, 20.176], [10.143, 2.166, 18.279], [6.135, 9.173, 21.853], [6.094, 7.427, 23.81], [7.329, 4.665, 15.71], [4.943, 3.857, 20.185], [6.09, 3.93, 23.808], [2.136, 5.682, 23.44], [7.629, 2.102, 18.261], [0.883, 2.176, 21.852], [2.069, 2.554, 17.851], [0.453, 2.795, 16.456], [6.134, 5.677, 21.852], [4.971, 9.285, 18.141], [0.884, 5.676, 21.854], [2.236, 5.548, 17.87], [4.992, 0.415, 20.163], [3.282, 0.433, 23.859], [8.856, 2.174, 22.044], [4.865, 5.606, 18.313], [0.845, 7.426, 23.815], [0.84, 0.432, 23.81], [10.475, 1.294, 15.407], [0.988, 5.686, 19.728], [7.433, 3.985, 19.993], [9.972, 0.426, 22.335], [9.107, 3.663, 16.402], [2.242, 3.984, 19.957], [3.718, 4.194, 16.375], [2.741, 6.638, 15.502], [9.025, 7.54, 17.949], [8.263, 3.757, 12.277], [1.19, 4.487, 15.572], [0.22, 6.552, 14.231], [7.368, 5.967, 12.719], [6.056, 5.869, 14.4], [10.093, 5.515, 18.3], [8.665, 1.975, 13.87], [3.701, 7.475, 18.29], [7.318, 8.104, 12.265], [10.291, 9.548, 18.169], [4.233, 2.327, 14.848], [3.78, 4.405, 13.535], [3.859, 6.204, 13.429], [1.519, 4.693, 10.182], [1.105, 9.696, 15.764]]}, "structure_after_r2SCAN": {"cell_angstrom": [10.5, 10.5, 29.0], "elements": "Si O O Si O O Si O O O O O O O O O O O Si Si O Si O O O O Si Si O O Si O O Si Si O Si O Si Si O O O O Si Si O O O O O O O Si Si O O O Si Si Si O O Si O O O Si O O O Si O Hf Hf O Hf O O O Hf O O Hf O O O O O O Hf Hf Hf O O O O Hf O Hf Hf O O Hf Hf O O Hf O Hf Hf O Hf O Hf O Hf O O O O O Hf O O Hf O O O Hf O O O O O O O O O O O Hf O Hf O O O O Ce O O Sr Ce O O Sr Ce O O Sr O Ce O Sr", "tags": "11011001011100100110111101100100010001010000011110010010001101101000101011122212211221222112121122221112122112222112111122112212112121122122111211111111111111111111", "positions_angstrom": [[4.297, 9.911, 11.351], [3.586, 6.764, 9.602], [6.627, 9.704, 5.276], [10.091, 10.062, 11.985], [9.818, 5.636, 11.359], [6.718, 4.893, 7.47], [4.509, 2.993, 8.183], [5.867, 2.983, 9.09], [7.6, 8.615, 7.568], [2.812, 0.868, 16.181], [5.236, 5.96, 11.517], [7.293, 9.735, 9.981], [5.556, 5.339, 5.133], [1.045, 4.351, 5.794], [4.294, 9.892, 9.739], [8.348, 3.036, 8.133], [1.243, 9.675, 5.407], [7.786, 4.729, 9.942], [0.885, 6.073, 10.944], [0.204, 8.68, 6.184], [4.316, 8.281, 11.593], [7.194, 9.716, 11.609], [3.002, 0.15, 11.887], [0.861, 7.297, 9.881], [4.457, 6.346, 7.252], [8.465, 10.581, 12.176], [4.867, 7.145, 10.496], [7.862, 9.688, 6.353], [9.864, 2.401, 6.096], [1.942, 2.18, 10.502], [4.021, 10.445, 8.293], [7.293, 3.114, 5.685], [2.915, 6.08, 5.16], [1.015, 3.273, 9.762], [3.371, 5.82, 8.315], [4.822, 3.277, 6.604], [7.117, 3.914, 8.714], [10.301, 9.631, 10.404], [1.555, 5.878, 6.049], [8.996, 4.246, 10.965], [3.652, 4.265, 8.733], [3.831, 10.454, 5.172], [1.917, 5.953, 7.63], [3.85, 1.557, 8.382], [6.113, 4.17, 6.131], [1.951, 1.467, 12.006], [6.152, 7.463, 9.555], [1.657, 6.454, 12.285], [5.736, 10.436, 11.96], [1.891, 1.73, 6.025], [5.171, 9.845, 7.311], [0.412, 0.934, 12.172], [8.015, 0.734, 6.842], [0.844, 2.901, 6.53], [2.067, 5.595, 16.154], [9.223, 9.119, 5.675], [2.683, 10.059, 7.457], [0.941, 3.118, 8.143], [10.353, 8.418, 9.323], [7.443, 8.361, 9.134], [2.395, 0.167, 5.97], [6.383, 3.339, 14.899], [9.56, 8.071, 16.069], [8.362, 2.306, 6.662], [-0.055, 9.038, 13.137], [4.749, 7.971, 5.254], [0.517, 7.113, 5.792], [4.431, 6.442, 5.638], [8.886, 7.685, 9.435], [0.293, 8.938, 7.791], [9.99, 3.157, 10.346], [5.069, 9.499, 5.712], [2.353, 2.294, 13.249], [8.384, 4.296, 18.457], [8.375, 0.886, 18.606], [3.117, 9.61, 21.936], [4.234, 7.862, 22.225], [5.599, 0.859, 23.698], [4.522, 7.906, 20.07], [3.115, 6.115, 21.937], [4.232, 0.86, 22.222], [9.766, 0.879, 20.141], [8.334, 5.74, 14.274], [6.898, 9.604, 23.326], [3.117, 2.612, 21.935], [1.761, 0.938, 19.587], [8.367, 6.108, 21.937], [5.643, 2.604, 21.739], [8.042, 0.854, 23.748], [9.723, 4.293, 20.1], [0.6, 9.624, 19.587], [1.649, 9.609, 23.33], [3.241, 4.282, 18.394], [2.793, 4.362, 23.749], [1.891, 9.54, 17.918], [6.96, 7.772, 19.472], [8.042, 4.353, 23.747], [4.232, 4.363, 22.223], [8.046, 7.856, 23.754], [6.894, 2.604, 23.324], [5.769, 2.541, 19.646], [7.218, 9.864, 17.967], [4.35, 2.579, 18.092], [1.646, 2.611, 23.325], [5.861, 6.097, 19.612], [0.35, 4.361, 23.699], [8.368, 9.604, 21.936], [3.192, 0.795, 18.058], [7.012, 5.696, 17.578], [9.486, 7.856, 22.228], [9.482, 4.356, 22.224], [0.397, 9.599, 21.746], [6.897, 6.105, 23.326], [1.748, 7.769, 19.739], [5.876, 9.616, 19.587], [2.798, 7.863, 23.756], [0.656, 2.644, 19.664], [9.777, 7.93, 19.974], [7.027, 0.823, 20.064], [9.715, 2.566, 18.179], [5.645, 9.602, 21.742], [5.605, 7.856, 23.699], [7.023, 4.981, 15.628], [4.478, 4.272, 20.076], [5.6, 4.359, 23.697], [1.646, 6.111, 23.329], [7.19, 2.529, 18.156], [0.393, 2.604, 21.741], [1.659, 2.941, 17.76], [0.065, 3.138, 16.371], [5.644, 6.106, 21.741], [4.52, 9.7, 18.037], [0.394, 6.105, 21.743], [1.792, 5.944, 17.754], [4.514, 0.843, 20.041], [2.792, 0.862, 23.748], [8.366, 2.603, 21.933], [4.416, 6.022, 18.215], [0.355, 7.855, 23.704], [0.351, 0.861, 23.698], [10.093, 1.635, 15.322], [0.524, 6.103, 19.629], [6.98, 4.41, 19.889], [9.482, 0.855, 22.224], [8.74, 4.026, 16.319], [1.78, 4.405, 19.854], [3.343, 4.614, 16.273], [2.352, 6.99, 15.369], [8.574, 7.959, 17.807], [8.19, 3.835, 12.27], [0.83, 4.815, 15.464], [-0.05, 6.857, 14.146], [7.176, 6.055, 12.606], [5.841, 6.182, 14.312], [9.643, 5.934, 18.191], [8.213, 2.09, 13.877], [3.24, 7.886, 18.191], [7.27, 8.216, 12.174], [9.832, 9.959, 18.041], [3.946, 2.637, 14.917], [3.685, 4.578, 13.408], [3.671, 6.383, 13.434], [1.477, 4.78, 10.164], [0.733, 10.031, 15.655]]}, "run_times": ["melt and quench of 2 cells with the learned potential PET-MAD, 64 runs (164 atoms): 2,319 to 6,924 s each on 4 vCPUs (AMD EPYC, Intel Xeon).", "r²SCAN relaxation, 128 runs (164 atoms): 512 to 8,379 s each on 16 vCPUs (AMD EPYC, Intel Xeon).", "HSE06 single point, 4 runs (164 atoms): 915 to 1,430 s each on 16 vCPUs (Intel Xeon)."]}